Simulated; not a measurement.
{"formula": "CaPt5Si2", "space_group": "Immm", "property": "plasma frequency and Fermi velocity", "method": {"name": "r²SCAN", "program": "The DFT code and BoltzTraP2 26.3.1", "known_error": "In our tests on 28 metals, its plasma frequencies missed the measured ones by 13% in the median and were mostly too high, most of all in the magnets Fe and FeSn, at 1.7 and 2.6 times the measured."}, "notes": ["BoltzTraP2 interpolated the bands from 645 irreducible k-points. The sums over the Fermi surface are at 300 K, without spin–orbit coupling. The plasma frequency is Drude's, unscreened. All electrons are taken to have one mean free path λ, which isn't calculated. Correlations that make electrons heavier are left out."], "structure": {"cell": {"a": 3.879, "b": 6.987, "c": 9.778}, "sites": [["Ca", "2a", 0, 0, 0], ["Pt", "2d", 0.5, 0, 0.5], ["Pt", "8l", 0, 0.2004, 0.3501], ["Si", "4j", 0.5, 0, 0.2554]], "relaxed_in": "r²SCAN", "starting_structure": "a calculated one from the Alexandria database"}, "values": {"plasma_frequency_eV": 4.25, "rms_fermi_velocity_1e5_m_per_s": 6.18, "resistivity_times_mean_free_path_1e-16_ohm_m2": 17.6, "lowest_plasma_frequency_eV": 3.31, "highest_plasma_frequency_eV": 5.68, "resistivity_times_mean_free_path_along_best_axis_1e-16_ohm_m2": 9.64, "resistivity_times_mean_free_path_along_worst_axis_1e-16_ohm_m2": 31.4}, "ground_state": {"method": "r²SCAN", "program": "dft", "energy_above_hull_meV_per_atom": 48, "magnetic_order": "none"}, "notes_on_the_results": {"notes": ["The plasma frequency is 5.68 eV along b, 3.32 along a and 3.31 along c, with a root mean square of 4.25. On their own k-mesh, these sums have 0.30 states per eV and atom at the Fermi level.", "The resistivity times λ is 9.64 × 10⁻¹⁶ Ω m² along b, 28.9 along a and 31.4 along c, with a harmonic mean of 17.6."]}, "run_times": {"this_property": ["r²SCAN single point with band energies (8 atoms, 320 k-points, bands at 98 k-points): 21 s on 4 vCPUs (AMD EPYC).", "r²SCAN single point with band energies, 4 runs (8 atoms, 320 k-points): from 12 s (bands at 320 k-points) to 16 s (bands at 645 k-points) on 16 vCPUs (AMD EPYC), summing to 55 s.", "BoltzTraP2, band interpolation and Boltzmann transport, 3 runs (8 atoms, 5 bands): from 6 s (268 irreducible k-points) to 7 s (98 irreducible k-points) on 4 vCPUs (AMD EPYC), summing to 19 s.", "Together these used 17 vCPU-minutes."]}}